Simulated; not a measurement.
{"formula": "Ta2Pd3S8", "space_group": "Pbam", "property": "band gap", "method": {"name": "HSE06, without phonons or spin–orbit coupling, but for the values that name the coupling", "program": "dft", "known_error": "In our tests on nine compounds of Pd, Pt or Ir without moments, none an oxide, fluoride or chloride, HSE06 missed the measured gap by 0.3 eV on average, either way."}, "notes": ["The change that spin–orbit coupling makes to the gap is from HSE06 made self-consistent with it.", "Coordinates of k are in the reciprocal axes of the conventional cell."], "values": {"band_gap_eV": 1.55, "gap_type": "indirect", "valence_top_at": "zone-boundary point k = (0, 0.5, 0)", "conduction_bottom_at": "zone-boundary point k = (0, 0, 0.5)", "least_direct_gap_eV": 1.64, "least_direct_gap_at": "Γ", "band_gap_with_spin_orbit_eV": 1.54, "least_direct_gap_with_spin_orbit_eV": 1.63}, "structure": {"cell": {"a": 10.639, "b": 14.773, "c": 3.452}, "sites": [["Pd", "2a", 0, 0, 0], ["Pd", "4g", 0.1391, 0.2758, 0], ["Ta", "4h", 0.1994, 0.8776, 0.5], ["S", "4g", 0.0341, 0.8441, 0], ["S", "4g", 0.2202, 0.9982, 0], ["S", "4h", 0.0724, 0.3737, 0.5], ["S", "4h", 0.2349, 0.7152, 0.5]], "relaxed_in": "r²SCAN", "starting_structure": "a guess, made by putting other elements into another crystal's structure, and relaxing or resizing it with learned potentials"}, "ground_state": {"method": "r²SCAN", "program": "dft", "energy_above_hull_meV_per_atom": 0, "band_gap_eV": 1.05, "band_gap_with_spin_orbit_eV": 1.05, "magnetic_order": "none"}, "run_times": {"this_property": ["HSE06 single point with band energies (26 atoms, 32 k-points, bands at 8 k-points): 75 s on 32 vCPUs (AMD EPYC).", "HSE06 single point with band energies (26 atoms, 10 k-points, bands at 3 k-points): 40 s on 16 vCPUs (AMD EPYC).", "HSE06+SOC single point with band energies (26 atoms, 10 k-points, bands at 3 k-points): 4.2 min on 16 vCPUs (AMD EPYC).", "Together these used 2.0 vCPU-hours."]}}